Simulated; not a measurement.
{"formula": "BaPbF4", "space_group": "P4/mmm", "property": "refractive index and optical absorption", "method": {"name": "r²SCAN by independent particles, moved to HSE06's gap, without excitons, local fields, phonons or spin–orbit coupling", "program": "dft", "known_error": "In our tests on 54 crystals with direct gaps over 1.2 eV, it missed the refractive index measured below the gap by 3% on average, while Abbe numbers were about a quarter too high, and absorption near the edge was often only half the measured."}, "notes": ["If p, d or f levels of Pb form a band edge, spin–orbit coupling mixes them, which can shrink the spread between polarisations.", "The onsets share the error of HSE06's gap. In our tests on ten halides of Tl or Pb, HSE06 without spin–orbit coupling missed the measured gap by 0.3 eV on average, either way.", "In our tests on five halides of Tl or Pb, HSE06's gap with the coupling was 0.4 to 1.0 eV narrower than the measured one.", "The remaining notes are on the crystal's structure and ground state.", "Without spin–orbit coupling, the gap in r²SCAN of a halide of Tl or Pb is typically about 10% too narrow.", "With spin–orbit coupling a gap in r²SCAN is usually too narrow, so it needn't be nearer the real one than the gap without."], "caution": "Some of these results are doubtful; see the notes after them.", "values": {"refractive_index_at_long_wavelengths": 1.65, "electronic_permittivity": 2.72, "refractive_index_at_589_nm": 1.67, "birefringence_at_long_wavelengths": 0.003, "birefringence_at_589_nm": 0.004, "abbe_number": 49, "onset_of_direct_absorption_at_1_per_μm_eV": 6.4, "onset_above_band_gap_eV": 1.09, "onset_of_direct_absorption_at_10_per_μm_eV": 6.79, "direct_absorption_at_589_nm_per_μm": 0, "efficiency_of_an_ideal_solar_cell_0.5_μm_thick_by_direct_absorption_percent": 0.0}, "structure": {"cell": {"a": 4.283, "c": 6.056}, "sites": [["Ba", "1a", 0, 0, 0], ["Pb", "1d", 0.5, 0.5, 0.5], ["F", "4i", 0, 0.5, 0.2601]], "relaxed_in": "r²SCAN", "starting_structure": "a calculated one, made by putting other elements into a structure from the Materials Project or the Crystallography Open Database and relaxing it with the learned potential PET-OMat"}, "ground_state": {"method": "r²SCAN", "program": "dft", "energy_above_hull_meV_per_atom": 7, "magnetic_order": "none"}, "notes_on_the_results": {"notes": ["Every transition is moved up by 1.04 eV, which makes the least direct gap 6.39 eV, as in HSE06. The band gap in HSE06 is 5.31 eV, and without phonons nothing is absorbed between the two.", "The transition across r²SCAN's least direct gap, at Z, is allowed: its Kane energy 2|p|²/m is 2.05 eV, as a mean over polarisations (0.00 across c and 6.2 along c).", "Some polarisation reaches 1 per μm at 6.39 eV, and at 6.74 eV all of them do, a spread of 0.35 eV. By axis, it is first reached at 6.74 eV across c and 6.39 eV along c.", "Up to 13 eV, the mean ε₂, smoothed by 0.1 eV, has peaks of 3.5 at 7.3 eV and 4.5 at 9.2 eV.", "Spin–orbit coupling, which is left out, narrows the least direct gap by 0.33 eV, and may move the onsets by as much."]}, "run_times": {"this_property": ["HSE06 single point with band energies (6 atoms, 75 k-points, bands at 5 k-points): 6 s on 16 vCPUs (AMD EPYC).", "r²SCAN single point with independent-particle optics (6 atoms, 150 k-points, 75-point k-mesh for the optics, 54 bands, k·p interpolation between the k-points): 14 s on 4 vCPUs (Intel Xeon).", "r²SCAN single point with independent-particle optics (6 atoms, 150 k-points, 1 k-point for the optics, 19 empty bands): 7 s on 4 vCPUs (Intel Xeon).", "Together these used 3.0 vCPU-minutes."]}}